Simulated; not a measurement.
{"formula": "La2C2Se", "space_group": "C2/c", "property": "plasma frequency and Fermi velocity", "method": {"name": "r²SCAN", "program": "The DFT code and BoltzTraP2 26.3.1", "known_error": "In our tests on 28 metals, its plasma frequencies missed the measured ones by 13% in the median and were mostly too high, most of all in the magnets Fe and FeSn, at 1.7 and 2.6 times the measured."}, "notes": ["BoltzTraP2 interpolated the bands from 5457 irreducible k-points. The sums over the Fermi surface are at 300 K, without spin–orbit coupling. The plasma frequency is Drude's, unscreened. All electrons are taken to have one mean free path λ, which isn't calculated. Correlations that make electrons heavier are left out."], "structure": {"cell": {"a": 14.47, "b": 4.287, "c": 7.23, "beta": 102.14}, "sites": [["La", "8f", 0.1402, 0.2015, 0.1415], ["C", "8f", 0.2283, 0.3672, 0.5297], ["Se", "4e", 0, 0.712, 0.25]], "relaxed_in": "r²SCAN", "starting_structure": "a calculated one from the Alexandria database"}, "values": {"plasma_frequency_eV": 1.85, "rms_fermi_velocity_1e5_m_per_s": 3.3, "resistivity_times_mean_free_path_1e-16_ohm_m2": 51.7, "lowest_plasma_frequency_eV": 0.85, "highest_plasma_frequency_eV": 2.53, "resistivity_times_mean_free_path_along_best_axis_1e-16_ohm_m2": 31.3, "resistivity_times_mean_free_path_along_worst_axis_1e-16_ohm_m2": 178}, "ground_state": {"method": "r²SCAN", "program": "dft", "energy_above_hull_meV_per_atom": 0, "magnetic_order": "none"}, "notes_on_the_results": {"notes": ["The plasma frequency is 2.53 eV along b, 1.77 at 16° from c and 0.85 at 16° from the normal to the bc plane, with a root mean square of 1.85. On their own k-mesh, these sums have 0.26 states per eV and atom at the Fermi level.", "The resistivity times λ is 31.3 × 10⁻¹⁶ Ω m² along b, 49.0 at 14° from c and 178 at 14° from the normal to the bc plane, with a harmonic mean of 51.7."]}, "run_times": {"this_property": ["r²SCAN single point with band energies, 11 runs (10 atoms, 225 k-points): from 13 s (bands at 113 k-points) to 56 s (bands at 2,018 k-points) on 16 vCPUs (AMD EPYC), summing to 5.6 min.", "BoltzTraP2, band interpolation and Boltzmann transport, 4 runs (10 atoms, 4 bands): from 2 s (113 irreducible k-points) to 15 s (2,018 irreducible k-points) on 4 vCPUs (Intel Xeon), summing to 22 s.", "BoltzTraP2, band interpolation and Boltzmann transport (10 atoms, 4 bands, 5,457 irreducible k-points): 78 s on 32 vCPUs (AMD EPYC).", "Together these used 2.2 vCPU-hours."]}}